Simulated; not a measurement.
{"formula": "BN", "space_group": "P6_3/mmc", "property": "a dopant's or impurity's charge states, levels and formation energy", "of": {"defect": "Li on B's site"}, "series": ["Guests on B's site in BN (P6_3/mmc)", "Li on B's site in different crystals"], "results": {"r²SCAN+rVV10": {"method": {"name": "r²SCAN+rVV10 supercell at one k-point, searched from several starting structures in PBEsol, corrected for its size, and set against HSE06's band edges, with the energies of the states that are stable or nearly so from a larger supercell of 200 atoms", "program": "VASP 6.6.1 for the supercells and the alignment of the band edges, and our DFT code for the host's permittivities, gap in HSE06 and competing phases, with our own scripts for the search, the relaxations and the size correction", "known_error": "As it's run here, against 16 measured levels of s and p elements on a site (12 in Si or Ge), this method was 0.09 eV off on average, or 7% of the gap (34% at worst), where guessing mid-gap is 31% off. That passed our mark. It gave no value for 2 more. The tests of the method as it's run here weren't blind: the calculation, and our rules for which values count, were refined after results on those cases had been seen, though nothing was fitted to them. Formation energies were checked only for 8 interstitial 3d metals in Si, and were 0.43 eV (16%) from measured ones on average, and mostly too low.", "formation_energies": "They are VASP's, all lowered by 0.04 eV, which is our DFT code's difference from it on single points at a charge of −1, each with its own elements. That is because VASP's PAW files here are lighter."}, "values": {"host_band_gap_in_HSE06_eV": 5.51, "stable_charges": [0, -1, -2], "transition_levels": [{"charges": "0/-1", "above_valence_band_eV": 2.62, "below_conduction_band_eV": 2.89}, {"charges": "-1/-2", "above_valence_band_eV": 3.42, "below_conduction_band_eV": 2.09}], "formation_energy_with_fermi_level_at_valence_band_top_eV": {"0": 5.39, "-1": 8.01, "-2": 11.44}, "formation_energy_with_fermi_level_in_mid_gap_eV": 5.26, "growth_for_these_energies": {"favours_the_defect": "most", "chemical_potentials_from_elements_at_0_K_eV": {"Li": -0.68, "B": -1.77}, "in_equilibrium_with": ["N₂ gas at 1000 K and 1 bar", "solid Li₃BN₂ from the Materials Project"]}, "unpaired_electrons": {"0": 2, "-1": 1, "-2": 0}, "capture_of_a_carrier": {"charge_before": 0, "captures": "electron", "zero_phonon_line_eV": 2.89, "relaxation_energy_eV": 0.49, "mean_phonon_energy_meV": 115, "huang_rhys_factor": null, "classical_barrier_to_nonradiative_capture_eV": 2.94, "emission_peak_if_radiative_eV": 2.4, "emission_width_at_300_K_eV": 0.57}}, "bader_charges": {"method": "Bader's partition of r²SCAN+rVV10's density in our DFT code, on VASP's structures and spins, in units of e. They are usually much smaller than formal charges.", "by_the_cell's_charge": {"0": {"guest": 0.88, "atom_that_it_replaces": 2.31, "nearest_neighbours": [{"element": "N", "count": 4, "mean_charge": -1.98, "in_the_perfect_crystal": -2.31}]}, "−1": {"guest": 0.86, "atom_that_it_replaces": 2.31, "nearest_neighbours": [{"element": "N", "count": 4, "mean_charge": -2.13, "in_the_perfect_crystal": -2.31}]}, "−2": {"guest": 0.85, "atom_that_it_replaces": 2.31, "nearest_neighbours": [{"element": "N", "count": 4, "mean_charge": -2.29, "in_the_perfect_crystal": -2.31}]}}}, "second_code": {"method": "Our DFT code repeated the stable states in r²SCAN+rVV10 as single points on VASP's structures and spins, with its own PAW files and its own energies of the elements. It then searched each for a lower electronic state, with the spin free and the atoms held. The structures, the band edges, any change in a larger supercell and any hydrogen-like estimate are taken from the first calculation, so those aren't checked.", "levels_above_valence_band": {"(0/−1)": {"VASP_eV": 2.62, "dft_eV": 2.59, "difference_as_percent_of_the_gap": -0.6}, "(−1/−2)": {"VASP_eV": 3.42, "dft_eV": 3.4, "difference_as_percent_of_the_gap": -0.5}}, "formation_energy_from_the_elements_in_mid_gap": {"VASP_eV": 6.4, "dft_eV": 6.35, "difference_as_percent": -0.7}, "search_by_charge": {"0": "It found no state more than 0.05 eV lower.", "−1": "It found no state more than 0.05 eV lower.", "−2": "It found no state more than 0.05 eV lower."}}, "g0w0": {"method": "Our DFT code ran G₀W₀ from r²SCAN, without spin–orbit coupling, on the host's own cell, with a k-mesh of 6×6×2, and on the defect's closed shells, with the supercell's 96 sites and one k-point. A closed shell's quasiparticle gives the level with the atoms held, and our own code corrects that for the cell's size, taking its charge as a point. VASP's energy of the relaxation that follows is added where an electron leaves, and subtracted where one arrives. A level that takes several electrons at once is the mean of its steps. These levels weren't converged in the cell's size or checked against measurements, and a d or f level can depend strongly on the functional from which G₀W₀ starts.", "host's_gap_eV": 6.34, "levels": {"(−1/−2)": {"r²SCAN+rVV10's_level_as_percent_of_HSE06's_gap": 62, "G₀W₀'s_level_above_its_valence_band_eV": 3.7, "as_percent_of_its_gap": 58, "steps": [{"from_charge": -2, "to_charge": -1, "G₀W₀'s_level_with_the_atoms_held_eV": 2.95, "r²SCAN+rVV10's_relaxation_energy_eV": 0.77, "change_in_a_larger_supercell_eV": -0.02}]}}}}, "HSE06": {"method": {"name": "HSE06 supercell at one k-point, with the atoms relaxed from where r²SCAN+rVV10 left them after a search in PBEsol, and from its own state with a further hole, and corrected for its size, with r²SCAN+rVV10's changes of energy in a larger supercell of 200 atoms", "program": "Our DFT code, after the semilocal runs in VASP 6.6.1, with our own scripts for the search, the relaxations and the size correction", "known_error": "As it's run here, against 18 measured levels of s and p elements on a site (13 in Si or Ge), this method was 0.08 eV off on average, or 9% of the gap (36% at worst), and mostly too high, where guessing mid-gap is 32% off. That passed our mark. The tests of the method as it's run here weren't blind: the calculation, and our rules for which values count, were refined after results on those cases had been seen, though nothing was fitted to them."}, "values": {"host_band_gap_eV": 5.51, "stable_charges": [1, 0, -1, -2], "further_charges_may_be_stable": true, "transition_levels": [{"charges": "+1/0", "above_valence_band_eV": 0.31, "below_conduction_band_eV": 5.2}, {"charges": "0/-1", "above_valence_band_eV": 2.49, "below_conduction_band_eV": 3.03}, {"charges": "-1/-2", "above_valence_band_eV": 3.15, "below_conduction_band_eV": 2.36}], "capture_of_a_carrier": {"charge_before": 0, "captures": "electron", "zero_phonon_line_eV": 3.03, "relaxation_energy_eV": 0.58, "mean_phonon_energy_meV": 114, "huang_rhys_factor": 5.1, "classical_barrier_to_nonradiative_capture_eV": 2.56, "emission_peak_if_radiative_eV": 2.44, "emission_width_at_300_K_eV": 0.61}}}, "DD-RSH-CAM": {"method": {"name": "DD-RSH-CAM supercell at one k-point, with the atoms relaxed from where r²SCAN+rVV10 left them after a search in PBEsol, and from its own state with a further hole, and corrected for its size, with r²SCAN+rVV10's changes of energy in a larger supercell of 200 atoms", "program": "Our DFT code, after the semilocal runs in VASP 6.6.1, with our own scripts for the search, the relaxations and the size correction", "known_error": "As it's run here, against 16 measured levels of s and p elements on a site (13 in Si or Ge), this method was 0.10 eV off on average, or 10% of the gap (42% at worst), and mostly too high, where guessing mid-gap is 31% off. That passed our mark. It gave no value for 2 more. The tests of the method as it's run here weren't blind: the calculation, and our rules for which values count, were refined after results on those cases had been seen, though nothing was fitted to them."}, "values": {"host_band_gap_eV": 6.73, "stable_charges": [1, 0, -1, -2], "further_charges_may_be_stable": true, "transition_levels": [{"charges": "+1/0", "above_valence_band_eV": 1.22, "below_conduction_band_eV": 5.51}, {"charges": "0/-1", "above_valence_band_eV": 3.15, "below_conduction_band_eV": 3.58}, {"charges": "-1/-2", "above_valence_band_eV": 3.92, "below_conduction_band_eV": 2.81}], "capture_of_a_carrier": {"charge_before": 0, "captures": "electron", "zero_phonon_line_eV": 3.58, "relaxation_energy_eV": 0.72, "mean_phonon_energy_meV": 125, "huang_rhys_factor": 5.8, "classical_barrier_to_nonradiative_capture_eV": 2.84, "emission_peak_if_radiative_eV": 2.86, "emission_width_at_300_K_eV": 0.71}}}}, "agreement": "The functionals r²SCAN+rVV10, HSE06 and DD-RSH-CAM agree that this defect can turn negative (an acceptor level), but not on whether it can also turn positive (a donor level): in r²SCAN+rVV10 it is stable at a charge of 0, −1 and −2; in HSE06 and DD-RSH-CAM at +1, 0, −1 and −2. A level counts here however deep it is, and needn't dope the crystal. Further charges may be stable in HSE06 and DD-RSH-CAM. Of the levels that can be compared, (+1/0) differs most: HSE06 and DD-RSH-CAM put it 6% and 18% of the way up their gaps, and differ by 12% of the gap. These results aren't independent: the hybrids start from r²SCAN+rVV10's structures and spins, from each other's, or from their own with a further hole, and try no other charge, and r²SCAN+rVV10 takes HSE06's band edges.", "formation_energy_from_the_elements_in_mid_gap": {"about": "The guest comes from its element at 0 K, and any atom that it replaces returns to its own, so no compound limits their chemical potentials. The Fermi level is in the middle of HSE06's gap, and each method has its own lowest charge there. The elements have r²SCAN's structures and magnetic orders in each method, but for weak moments and moves worth under 0.05 eV, and any change that r²SCAN found in a larger supercell is added in each, unless the notes on HSE06 say otherwise. Unless it's noted otherwise, the r²SCAN and rev-vdW-DF2 values are VASP's, shifted by our DFT code's difference from it on single points in r²SCAN. The HSE06 value comes from the same code and supercells as its levels, with no dispersion forces. The rev-vdW-DF2 value comes from single points in VASP on r²SCAN's structures and spins, at each charge within 0.5 eV of the lowest in r²SCAN. HSE06's and rev-vdW-DF2's formation energies haven't been checked against measurements.", "r²SCAN+rVV10": {"program": "VASP, shifted towards our DFT code", "charge": -1, "energy_eV": 6.35}, "HSE06": {"program": "our DFT code", "charge": -1, "energy_eV": 6.69, "by_charge_with_fermi_level_at_valence_band_top_eV": {"+1": 6.65, "0": 6.96, "−1": 9.45, "−2": 12.6}}, "rev-vdW-DF2": {"program": "VASP, shifted towards our DFT code", "charge": -1, "energy_eV": 6.08}, "agreement": {"on_the_sign": "they agree", "spread_eV": 0.61, "spread_as_percent_of_the_mean_size": 10}}, "explaining_quantities": {"about": "These are for the first supercell, and the charges that came out stable, except those whose energy is only an estimate. Each functional relaxes from the last one's structure, and stops once it's predicted to gain under 8 meV more (16 in r²SCAN, after its first step), so distances may be a few hundredths of an Å off its own minimum, or still the last one's. One k-point can split bonds that should be equal, by as much as 6% for a soft centre in a narrow gap, and so a splitting of that size doesn't show a real distortion. A guest's move off its site may be false too. Orbitals are Kohn–Sham ones at the supercell's one k-point, which misses the band edges, and count from that functional's own valence-band top with no correction for the cell's charge, so they aren't transition levels. The nearest atoms needn't all be bonded.", "host_band_edges_on_r²SCAN+rVV10's_structure_with_the_mean_potentials_aligned": {"r²SCAN+rVV10": {"valence_band_top_eV": 0.0, "conduction_band_bottom_eV": 4.76}, "HSE06": {"valence_band_top_eV": -0.55, "conduction_band_bottom_eV": 4.96}}, "host_static_permittivity_in_r²SCAN_principal_values": [3.2, 6.3, 6.3], "r²SCAN+rVV10": {"moments_and_shares": "within VASP's atomic spheres", "nearest_atoms_of_the_replaced_atom_Å": {"N": [1.44, 1.44, 1.44]}, "by_charge": {"0": {"no_atom_moved_in_this_functional": true, "nearest_atoms_Å": {"N": [1.94, 1.95, 1.95, 2.08]}, "guest_off_its_site_Å": 1.24, "largest_move_of_a_host_atom_Å": 0.14, "the_cell's_moment_μB": 2, "moment_on_the_guest_μB": 0.01, "highest_filled_orbital": {"eV": 0.12, "percent_on_the_guest": 0}, "lowest_empty_orbital": {"eV": 1.71, "percent_on_the_guest": 2}}, "-1": {"nearest_atoms_Å": {"N": [1.82, 1.83, 1.93, 2.14]}, "guest_off_its_site_Å": 1.14, "largest_move_of_a_host_atom_Å": 0.33, "the_cell's_moment_μB": 1, "moment_on_the_guest_μB": 0.01, "highest_filled_orbital": {"eV": 1.62, "percent_on_the_guest": 4}, "lowest_empty_orbital": {"eV": 2.09, "percent_on_the_guest": 3}}, "-2": {"nearest_atoms_Å": {"N": [1.77, 1.8, 1.85, 2.13]}, "guest_off_its_site_Å": 0.87, "largest_move_of_a_host_atom_Å": 0.98, "the_cell's_moment_μB": 0, "highest_filled_orbital": {"eV": 1.74, "percent_on_the_guest": 5}, "lowest_empty_orbital": {"eV": 5.19, "percent_on_the_guest": 0}}}}, "HSE06": {"moments_and_shares": "Hirshfeld's and Voronoi's, in our DFT code", "nearest_atoms_of_the_replaced_atom_Å": {"N": [1.44, 1.44, 1.44]}, "by_charge": {"+1": {"nearest_atoms_Å": {"N": [1.95, 1.95, 1.96, 2.02]}, "guest_off_its_site_Å": 1.28, "largest_move_of_a_host_atom_Å": 0.2, "the_cell's_moment_μB": 1, "moment_on_the_guest_μB": 0.01, "highest_filled_orbital": {"eV": -0.13, "percent_on_the_guest": 0}, "lowest_empty_orbital": {"eV": 1.47, "percent_on_the_guest": 2}}, "0": {"nearest_atoms_Å": {"N": [1.94, 1.94, 1.94, 2.07]}, "guest_off_its_site_Å": 1.22, "largest_move_of_a_host_atom_Å": 0.14, "the_cell's_moment_μB": 2, "moment_on_the_guest_μB": 0.02, "highest_filled_orbital": {"eV": 0.22, "percent_on_the_guest": 1}, "lowest_empty_orbital": {"eV": 2.56, "percent_on_the_guest": 3}}, "-1": {"nearest_atoms_Å": {"N": [1.79, 1.82, 1.94, 2.15]}, "guest_off_its_site_Å": 1.1, "largest_move_of_a_host_atom_Å": 0.31, "the_cell's_moment_μB": 1, "moment_on_the_guest_μB": 0.01, "highest_filled_orbital": {"eV": 1.55, "percent_on_the_guest": 4}, "lowest_empty_orbital": {"eV": 2.95, "percent_on_the_guest": 4}}, "-2": {"nearest_atoms_Å": {"N": [1.75, 1.77, 1.83, 2.13]}, "guest_off_its_site_Å": 0.85, "largest_move_of_a_host_atom_Å": 0.98, "the_cell's_moment_μB": 0, "highest_filled_orbital": {"eV": 1.49, "percent_on_the_guest": 5}, "lowest_empty_orbital": {"eV": 5.94, "percent_on_the_guest": 0}}}}, "DD-RSH-CAM": {"moments_and_shares": "Hirshfeld's and Voronoi's, in our DFT code", "nearest_atoms_of_the_replaced_atom_Å": {"N": [1.44, 1.44, 1.44]}, "by_charge": {"+1": {"nearest_atoms_Å": {"N": [1.95, 1.95, 1.95, 2.02]}, "guest_off_its_site_Å": 1.27, "largest_move_of_a_host_atom_Å": 0.21, "the_cell's_moment_μB": 1, "moment_on_the_guest_μB": 0.01, "highest_filled_orbital": {"eV": -0.14, "percent_on_the_guest": 0}, "lowest_empty_orbital": {"eV": 2.97, "percent_on_the_guest": 3}}, "0": {"nearest_atoms_Å": {"N": [1.93, 1.93, 1.93, 2.07]}, "guest_off_its_site_Å": 1.2, "largest_move_of_a_host_atom_Å": 0.15, "the_cell's_moment_μB": 2, "moment_on_the_guest_μB": 0.02, "highest_filled_orbital": {"eV": 0.52, "percent_on_the_guest": 2}, "lowest_empty_orbital": {"eV": 4.01, "percent_on_the_guest": 3}}, "-1": {"nearest_atoms_Å": {"N": [1.79, 1.8, 1.95, 2.16]}, "guest_off_its_site_Å": 1.06, "largest_move_of_a_host_atom_Å": 0.24, "the_cell's_moment_μB": 1, "moment_on_the_guest_μB": 0.01, "highest_filled_orbital": {"eV": 1.46, "percent_on_the_guest": 3}, "lowest_empty_orbital": {"eV": 4.52, "percent_on_the_guest": 4}}, "-2": {"nearest_atoms_Å": {"N": [1.74, 1.76, 1.82, 2.13]}, "guest_off_its_site_Å": 0.83, "largest_move_of_a_host_atom_Å": 0.97, "the_cell's_moment_μB": 0, "highest_filled_orbital": {"eV": 1.3, "percent_on_the_guest": 4}, "lowest_empty_orbital": {"eV": 7.18, "percent_on_the_guest": 0}}}}}, "structure": {"host": {"relaxed_in": "r²SCAN+rVV10", "relaxed_by": "our DFT code", "cell": {"a": 2.501, "c": 6.529}, "sites": [["B", "2c", "1/3", "2/3", 0.25], ["N", "2d", "1/3", "2/3", 0.75]], "starting_structure": "a measured one from the Crystallography Open Database"}, "defect_in_r²SCAN+rVV10": {"supercell_vectors_Å": [[3.751, -6.497, 6.529], [-7.502, 0.0, 6.529], [-5.001, -8.662, 0.0]], "the_16_nearest_atoms_from_the_guest_by_charge_Å": {"0": [["N", 1.38, -0.78, -1.12], ["N", 0.06, 1.51, -1.23], ["N", -1.26, -0.77, -1.27], ["N", 0.06, -0.01, 2.08], ["B", -1.2, -0.74, 2.12], ["B", 0.07, 1.44, 2.11], ["B", 1.33, -0.74, 2.1], ["B", -2.44, 0.0, -1.32], ["B", -1.2, 2.15, -1.3], ["B", -1.18, -2.18, -1.33], ["B", 1.32, 2.15, -1.3], ["B", 1.31, -2.19, -1.26], ["B", 2.56, -0.01, -1.26], ["N", -2.45, 1.44, -1.32], ["N", 0.07, -2.92, -1.32], ["N", -2.44, -0.01, 2.09]], "-1": [["N", 0.03, 1.62, -0.83], ["N", 1.38, -0.77, -0.92], ["N", -1.26, -0.72, -1.27], ["N", 0.06, 0.05, 2.14], ["B", -1.19, -0.67, 2.19], ["B", 1.33, -0.67, 2.17], ["B", 0.07, 1.51, 2.17], ["B", -2.42, 0.08, -1.22], ["B", -1.16, -2.12, -1.24], ["B", 2.53, 0.02, -1.06], ["B", 1.35, -2.13, -1.11], ["B", 1.26, 2.22, -1.03], ["B", -1.17, 2.27, -1.07], ["N", -2.43, 1.53, -1.16], ["N", 0.08, -2.87, -1.19], ["N", 2.54, 1.49, -1.05]], "-2": [["N", -0.18, 1.58, -0.78], ["N", 1.14, -0.78, -1.16], ["N", -1.65, -0.83, 0.1], ["N", -0.18, 0.03, 2.12], ["B", -1.48, -0.72, 1.75], ["B", 2.3, -0.02, -1.03], ["B", 1.1, -2.13, -0.88], ["B", 1.04, 2.2, -0.93], ["B", 1.05, -0.69, 2.31], ["B", -1.47, -2.14, -0.49], ["B", -0.19, 1.46, 2.28], ["B", -1.39, 2.21, -0.75], ["B", -2.7, 0.0, -0.46], ["N", 2.32, 1.46, -0.98], ["N", -0.19, -2.84, -0.66], ["N", -2.67, 1.46, -0.62]]}}}, "notes": {"on all the methods": ["Charges from +2 to −2 were calculated, in a supercell of 96 atoms whose images lie 9.9 Å apart. There, at one mean-value k-point, away from Γ, VASP relaxed 41 defect structures with PBEsol, and then, with r²SCAN+rVV10, the best at each charge that the defect held. A relaxation stops, often at its first step in the second functional, once it is predicted to gain under 4 meV more in the first or 8 meV in the second (16 after its first step), and that gain is counted. One that runs out of steps may have up to 50 meV left. The size correction (after Kumagai and Oba) uses a static permittivity of 3.2 to 6.3 by axis. Of the structures in PBEsol, 20 began from random distortions, at charges of 0, −1 and −2. Where PBEsol left other forms near the best there, the lowest few were relaxed in r²SCAN+rVV10 too. That stage, with its finds carried to nearby charges, lowered the first supercell's own state by 0.14 eV at −2.", "Each layer's mean position in its plane was held, since in a supercell one defect can make whole layers slide, as it couldn't in a large crystal.", "Only the nearest neighbours are listed, so longer bonds may be left out.", "Every value leaves out spin–orbit coupling, which in r²SCAN+rVV10 hardly changes the host's gap.", "The host was relaxed with its symmetry kept. On a coarser k-mesh that both codes took, VASP's gap with the supercell's PAW files differs from our DFT code's in HSE06 by −0.008 eV (−0.1%), and in DD-RSH-CAM by −0.008 eV (−0.1%).", "DD-RSH-CAM's share of exact exchange comes from the electronic permittivity in r²SCAN, and wasn't made self-consistent. Fitted to the screening in the random-phase approximation on r²SCAN's bands, its inverse range is 1.42 Å⁻¹.", "The search can still miss a lower structure. In 91 settled defects of a random sample, twelve further random starting structures at each charge that they held lowered the least energy at some Fermi level by over 0.1 eV in 11, in r²SCAN's first supercell. The median of those falls was 0.4 eV (17% of the gap), and the largest 1.9 eV. Counting unstable charges too, 27 of 424 states fell by over 0.1 eV. This record's values include no such further random structures.", "At a charge of −2, the stage with random starts replaced the search's earlier state, for a gain of under 0.5 eV. That earlier state didn't go on to any larger supercell or hybrid, where it could be the lower. ", "To scale any error here, 0.1 eV is 1.8% of this crystal's gap in HSE06. The tests and other runs of ours that the methods' notes cite mostly used earlier builds of the programs."], "on r²SCAN+rVV10": ["Aligned by the mean electrostatic potential, HSE06's valence-band top lies 0.55 eV below r²SCAN+rVV10's, and its conduction-band bottom 0.21 eV above r²SCAN+rVV10's, whose gap is 4.76 eV with the supercell's settings. Unless it is said below, a deep level stays put while those edges move, so its depth changes by that edge's shift.", "With r²SCAN+rVV10, VASP also relaxed the states that are stable or nearly so in a larger supercell, of 200 atoms whose images lie 12.5 Å apart, and corrected them likewise. That changed their energies by −0.03 eV at 0, +0.05 eV at −1 and +0.03 eV at −2. The results include those changes, while the structures and the relaxation that follows a capture are the first cell's. Any other charge takes the change of the nearest one that was repeated. Counting from the valence-band top, the first cell alone gave (0/−1) at 2.55 eV; (−1/−2) at 3.44 eV.", "At a charge of −2, it has 4 N at 1.77 to 2.13 Å, where B had 3 N at 1.44 Å, and lies 0.9 Å off the site, and one N atom has moved 1.0 Å off its site. At a charge of −1, with one unpaired electron and 50% of the atoms' spin on one N, it has 4 N at 1.82 to 2.14 Å, where B had 3 N at 1.44 Å, and lies 1.1 Å off the site. At a charge of 0, with two unpaired electrons and 82% of the atoms' spin on three N, it has 4 N at 1.94 to 2.08 Å, where B had 3 N at 1.44 Å, and lies 1.2 Å off the site.", "At a charge of 0 the defect can capture an electron from the conduction-band bottom, which frees 2.89 eV. The atoms then move, by 1.9 amu^½ Å in mass-weighted distance, and give 0.49 eV to phonons, so the emission peaks at 2.40 eV. Of that relaxation, 0.13 eV is the correction for the cell's size, mostly for the ions' polarisation beyond it. The motion and its forces are only those within the cell. By the forces that set off that motion, the phonons' mean energy is 115 meV. That makes the band 0.56 eV wide at half its height in the cold, and 0.57 eV at 300 K. The two states' parabolas cross 2.9 eV up, which is the classical barrier to capture without light. Any error in HSE06's gap passes into these energies. Stiff modes rule the phonons' mean energy, and far softer ones the atoms' motion, so that Huang–Rhys factor can't be trusted. In our tests of an earlier version of this method in GaN, emission peaks were 0.15 to 0.9 eV too low, or 4 to 26% of its gap.", "These numbers aren't settled, and are only for information. With the Fermi level at the valence-band top, the formation energy came out at 7.21 eV at a charge of +2.", "N₂ is taken as no richer than at 1000 K and 1 bar, and all else is at 0 K.", "The supercell's shape and volume were held, and the strain around this Li reaches its images, so the formation energies may be too high or too low.", "The size correction reaches 1.6 eV in the first supercell, so the energy at a charge of −2 is less sure. HSE06 often makes so wide a gap too narrow, by a few tenths of an eV or, in the widest, by over 2 eV, so levels may lie further from one edge or both than is given, and one just inside the true gap may be missed. The edges' error also passes into the formation energies of charged states, and of those with a shallow or localised carrier.", "The chemical potentials rest on energies at 0 K in r²SCAN+rVV10, by our DFT code, of the elements, the host and any competing phases, each relaxed within its symmetry and searched for lower magnetic states in small cells. Those phases were picked from lists of known and predicted crystals by earlier calculations and learned potentials' estimates, so one may have been missed. Unmeasured cells that seem to be only the host with a little of the guest weren't counted."], "on HSE06": ["Our DFT code then relaxed the perfect cell and five of the defect's structures in HSE06, on the same lattice but without dispersion forces. The perfect cell's atoms hardly moved. The valence-band top is the perfect cell's highest level, moved by HSE06's step from its k-point to the true top, and the gap of 5.5 eV is HSE06's by our DFT code.", "At each structure's end our DFT code searched for a lower electronic state, with the net spin free. The atoms were held in that search, so it can miss a state that is lower only once they have moved. At a charge of +2 it found a state 1.26 eV lower, with a net moment of 2.0 μB, which isn't counted, since a carrier is in a band or a wide orbital there, which gains too much by exchange with itself in so small a cell. At a charge of +1 the state that counts is that search's, with one unpaired electron, and lies 0.10 eV below the state with three unpaired electrons from which the search began, which is part of its gain on relaxing.", "At a charge of +1 the defect was also relaxed from this hybrid's state at a charge of 0, with a further hole put on another N nearby, which gave the state that counts, whose gain on relaxing is from there. It takes the larger supercell's change at 0, whatever is said of its own charge.", "With r²SCAN+rVV10, VASP also relaxed the states that are stable or nearly so in a larger supercell, of 200 atoms whose images lie 12.5 Å apart, and corrected them likewise. That changed their energies by −0.03 eV at 0, +0.05 eV at −1 and +0.03 eV at −2. HSE06 wasn't run in that cell, and its energies at those charges are given the same changes. Any other charge takes the change of the nearest one that was repeated.", "As the Fermi level rises through the gap, the defect's charge goes from +1 to 0, then −1, then −2. (+1/0) lies 0.31 eV above the valence-band top and 5.20 eV below the conduction-band bottom. (0/−1) lies 2.49 eV above the valence-band top and 3.03 eV below the conduction-band bottom. (−1/−2) lies 3.15 eV above the valence-band top and 2.36 eV below the conduction-band bottom.", "Counting from the valence-band top, the study from r²SCAN+rVV10's energies, in the same gap, has (0/−1) at 2.62 eV; (−1/−2) at 3.42 eV.", "At a charge of −2, it has 4 N at 1.75 to 2.13 Å, where B had 3 N at 1.44 Å, and lies 0.9 Å off the site, and one N atom has moved 1.0 Å off its site. At a charge of −1, with one unpaired electron and 57% of the atoms' spin on one N, it has 4 N at 1.79 to 2.15 Å, where B had 3 N at 1.44 Å, and lies 1.1 Å off the site. At a charge of 0, with two unpaired electrons and 77% of the atoms' spin on three N, it has 4 N at 1.94 to 2.07 Å, where B had 3 N at 1.44 Å, and lies 1.2 Å off the site. At a charge of +1, with one unpaired electron and 76% of the atoms' spin on three N, it has 4 N at 1.95 to 2.02 Å, where B had 3 N at 1.44 Å, and lies 1.3 Å off the site.", "The defect's own relaxation in HSE06 gained 0.06 eV at +2, 1.57 eV at +1, 0.01 eV at 0, 0.03 eV at −1 and 0.05 eV at −2.", "At a charge of 0 the defect can capture an electron from the conduction-band bottom, which frees 3.03 eV. The atoms then move, by 1.5 amu^½ Å in mass-weighted distance, and give 0.58 eV to phonons, so the emission peaks at 2.44 eV. Of that relaxation, 0.14 eV is the correction for the cell's size, mostly for the ions' polarisation beyond it. The motion and its forces are only those within the cell. By the forces that set off that motion, the phonons' mean energy is 114 meV, and so the Huang–Rhys factor is 5.1. That makes the band 0.61 eV wide at half its height in the cold, and 0.61 eV at 300 K. The two states' parabolas cross 2.6 eV up, which is the classical barrier to capture without light. Any error in HSE06's gap passes into these energies. Stiff modes rule the phonons' mean energy, so the Huang–Rhys factor is a lower bound. This hybrid's light, as it's calculated here, wasn't checked against measurement.", "HSE06 often makes so wide a gap too narrow, by a few tenths of an eV or, in the widest, by over 2 eV, so levels may lie further from one edge or both than is given, and one just inside the true gap may be missed.", "The search can miss holes that are trapped on separate anions, and the hybrid was given a further start for them only where its notes say so, on one choice of atoms. So a state with several holes may lie lower than any here, by some tenths of an eV or more, which would move or add levels on the valence band's side.", "A further hole began with its spin parallel to the others. "], "on DD-RSH-CAM": ["Our DFT code then relaxed the perfect cell and five of the defect's structures in DD-RSH-CAM, on the same lattice but without dispersion forces. The perfect cell's atoms hardly moved. The valence-band top is the perfect cell's highest level, moved by DD-RSH-CAM's step from its k-point to the true top, and the gap of 6.7 eV is DD-RSH-CAM's by our DFT code. DD-RSH-CAM's share of exact exchange falls from 100% at short range to 26% at long range, which is the inverse of the crystal's electronic permittivity, and is half way between at 0.3 Å.", "At each structure's end our DFT code searched for a lower electronic state, with the net spin free. The atoms were held in that search, so it can miss a state that is lower only once they have moved. At a charge of +2 it found a state 1.93 eV lower, with a net moment of 2.0 μB, which isn't counted, since a carrier is in a band or a wide orbital there, which gains too much by exchange with itself in so small a cell. At a charge of +1 the state that counts is that search's, with one unpaired electron, and lies 0.09 eV below the state with three unpaired electrons from which the search began, which is part of its gain on relaxing.", "At a charge of +1 the defect was also relaxed from this hybrid's state at a charge of 0, with a further hole put on another N nearby, which gave the state that counts, whose gain on relaxing is from there. It takes the larger supercell's change at 0, whatever is said of its own charge.", "With r²SCAN+rVV10, VASP also relaxed the states that are stable or nearly so in a larger supercell, of 200 atoms whose images lie 12.5 Å apart, and corrected them likewise. That changed their energies by −0.03 eV at 0, +0.05 eV at −1 and +0.03 eV at −2. DD-RSH-CAM wasn't run in that cell, and its energies at those charges are given the same changes. Any other charge takes the change of the nearest one that was repeated.", "As the Fermi level rises through the gap, the defect's charge goes from +1 to 0, then −1, then −2. (+1/0) lies 1.22 eV above the valence-band top and 5.51 eV below the conduction-band bottom. (0/−1) lies 3.15 eV above the valence-band top and 3.58 eV below the conduction-band bottom. (−1/−2) lies 3.92 eV above the valence-band top and 2.81 eV below the conduction-band bottom.", "Counting from the valence-band top, the study from r²SCAN+rVV10's energies, in HSE06's gap of 5.5 eV, has (0/−1) at 2.62 eV; (−1/−2) at 3.42 eV. That puts (0/−1) 2.89 eV and (−1/−2) 2.09 eV below HSE06's conduction-band bottom.", "At a charge of −2, it has 4 N at 1.74 to 2.13 Å, where B had 3 N at 1.44 Å, and lies 0.8 Å off the site, and one N atom has moved 1.0 Å off its site. At a charge of −1, with one unpaired electron and 68% of the atoms' spin on one N, it has 4 N at 1.79 to 2.16 Å, where B had 3 N at 1.44 Å, and lies 1.1 Å off the site. At a charge of 0, with two unpaired electrons and 80% of the atoms' spin on three N, it has 4 N at 1.93 to 2.07 Å, where B had 3 N at 1.44 Å, and lies 1.2 Å off the site. At a charge of +1, with one unpaired electron and 78% of the atoms' spin on three N, it has 4 N at 1.95 to 2.02 Å, where B had 3 N at 1.44 Å, and lies 1.3 Å off the site.", "The defect's own relaxation in DD-RSH-CAM gained 0.19 eV at +2, 1.77 eV at +1, 0.03 eV at 0, 0.11 eV at −1 and 0.10 eV at −2.", "At a charge of 0 the defect can capture an electron from the conduction-band bottom, which frees 3.58 eV. The atoms then move, by 1.4 amu^½ Å in mass-weighted distance, and give 0.72 eV to phonons, so the emission peaks at 2.86 eV. Of that relaxation, 0.14 eV is the correction for the cell's size, mostly for the ions' polarisation beyond it. The motion and its forces are only those within the cell. By the forces that set off that motion, the phonons' mean energy is 125 meV, and so the Huang–Rhys factor is 5.8. That makes the band 0.71 eV wide at half its height in the cold, and 0.71 eV at 300 K. The two states' parabolas cross 2.8 eV up, which is the classical barrier to capture without light. Any error in DD-RSH-CAM's gap passes into these energies. Stiff modes rule the phonons' mean energy, so the Huang–Rhys factor is a lower bound. This hybrid's light, as it's calculated here, wasn't checked against measurement.", "The search can miss holes that are trapped on separate anions, and the hybrid was given a further start for them only where its notes say so, on one choice of atoms. So a state with several holes may lie lower than any here, by some tenths of an eV or more, which would move or add levels on the valence band's side.", "A further hole began with its spin parallel to the others. "]}, "run_times": ["HSE06 single point, with a search for lower states, in our DFT code (96 atoms): 127 s on 8 vCPUs (AMD EPYC).", "HSE06 relaxation, with a search for lower states, in our DFT code, 3 runs (96 atoms): 59 to 1,154 s each on 8 vCPUs (AMD EPYC, Intel Xeon).", "HSE06 band edges of the host in our DFT code (4 atoms): 4 s on 16 vCPUs (AMD EPYC).", "HSE06 relaxation, with a search for lower states, in our DFT code, 4 runs (96 atoms): 13 to 57 s each on one H200.", "DD-RSH-CAM single point, with a search for lower states, in our DFT code (96 atoms): 214 s on 8 vCPUs (AMD EPYC).", "DD-RSH-CAM relaxation, with a search for lower states, in our DFT code, 2 runs (96 atoms): 92 to 2,217 s each on 8 vCPUs (AMD EPYC).", "DD-RSH-CAM band edges of the host in our DFT code (4 atoms): 5 s on 16 vCPUs (AMD EPYC).", "DD-RSH-CAM relaxation, with a search for lower states, in our DFT code, 4 runs (96 atoms): 27 to 58 s each on one H200.", "HSE06 single point, with a search for lower states, in our DFT code (96 atoms): 19 s on one H200.", "DD-RSH-CAM single point, with a search for lower states, in our DFT code (96 atoms): 49 s on one H200.", "HSE06 single point of a reference in our DFT code, 2 runs (1 to 12 atoms): 15 to 19 s each on 8 vCPUs (AMD EPYC, Intel Xeon).", "r²SCAN+rVV10 single point, with a search for lower states, in our DFT code, 4 runs (96 atoms): 32 to 101 s each on 8 vCPUs (AMD EPYC).", "r²SCAN+rVV10 single point of a reference in our DFT code, 2 runs (1 to 12 atoms): 6 to 7 s each on 8 vCPUs (AMD EPYC, Intel Xeon).", "G₀W₀ of the host in our DFT code (4 atoms): 4 s on 32 vCPUs (AMD EPYC).", "G₀W₀ of a doped supercell in our DFT code (96 atoms): 34 s on 16 vCPUs (AMD EPYC)."]}